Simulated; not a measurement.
{"formula": "InGa7O12", "space_group": "P-1", "property": "dielectric response", "method": {"name": "r²SCAN perturbation theory, at 0 K", "program": "dft", "known_error": "In our tests against measurements, in r²SCAN, electronic permittivities of main-group and closed-shell compounds were typically 4% too high (65 crystals), and static ones under 20 were 4% off (85, mostly measured at room temperature)."}, "notes": ["The indices and the reflectance, at normal incidence, hold well below the gap and above the vibrations, and the polarisability is by Clausius and Mossotti's relation. A single permittivity is a mean over directions, and the single index and the reflectance follow from the mean electronic permittivity. The principal indices are listed lowest first, and the birefringence is their spread.", "Tensors have x along a and y in the plane of a and b, and a Born tensor is that of the atom at its site's listed position, with a row for each direction of the field. An element's sites are numbered in the structure's order.", "The listed frequencies are harmonic, at Γ and transverse, with each degenerate set given once. Stability away from Γ wasn't calculated.", "The remaining notes are on the crystal's structure and ground state.", "The gap in r²SCAN is typically 20 to 30% too narrow, by our tests."], "structure": {"cell": {"a": 7.648, "b": 7.747, "c": 8.508, "alpha": 72.23, "beta": 75.52, "gamma": 67.08}, "sites": [["In", "2i", 0.0227, 0.2895, 0.2882], ["Ga", "2i", 0.0923, 0.0959, 0.7071], ["Ga", "2i", 0.1645, 0.6662, 0.0469], ["Ga", "2i", 0.2274, 0.4593, 0.4589], ["Ga", "2i", 0.2801, 0.0402, 0.0355], ["Ga", "2i", 0.3498, 0.8414, 0.4509], ["Ga", "2i", 0.4175, 0.4071, 0.7948], ["Ga", "2i", 0.4774, 0.2107, 0.2099], ["O", "2i", 0.0352, 0.3173, 0.536], ["O", "2i", 0.0561, 0.2724, 0.0384], ["O", "2i", 0.1259, 0.8711, 0.1334], ["O", "2i", 0.1369, 0.8988, 0.6093], ["O", "2i", 0.2163, 0.4606, 0.6877], ["O", "2i", 0.2259, 0.4456, 0.2201], ["O", "2i", 0.3023, 0.0197, 0.8104], ["O", "2i", 0.3021, 0.0537, 0.2687], ["O", "2i", 0.3708, 0.6182, 0.8786], ["O", "2i", 0.3724, 0.6361, 0.3702], ["O", "2i", 0.4452, 0.2248, 0.4411], ["O", "2i", 0.4649, 0.1912, 0.973]], "relaxed_in": "r²SCAN", "starting_structure": "an ordered model of a disordered alloy, made by putting other elements into a structure from the Materials Project or the Crystallography Open Database and relaxing it with the learned potential PET-OMat"}, "values": {"static_permittivity": 10.8, "electronic_permittivity": 3.81, "ionic_permittivity": 7.03, "refractive_index": 1.95, "principal_refractive_indices": [1.93, 1.956, 1.97], "birefringence": 0.04, "reflectance_below_the_gap": 0.104, "electronic_polarisability_Å3_per_formula_unit": 25.2, "static_permittivity_tensor": [[11.0, -0.5, 0.9], [-0.5, 10.5, -0.8], [0.9, -0.8, 11.0]], "electronic_permittivity_tensor": [[3.8, -0.04, 0.02], [-0.04, 3.82, 0.06], [0.02, 0.06, 3.82]], "born_charges_e": [{"site": "In", "mean": 3.28, "tensor": [[3.42, 0.02, -0.02], [0.08, 3.25, 0.23], [-0.1, 0.21, 3.18]]}, {"site": "Ga1", "mean": 2.91, "tensor": [[2.7, -0.15, 0.09], [-0.23, 2.96, -0.06], [0.14, -0.1, 3.06]]}, {"site": "Ga2", "mean": 2.88, "tensor": [[2.7, -0.15, 0.06], [-0.23, 2.93, -0.07], [0.22, -0.09, 3.01]]}, {"site": "Ga3", "mean": 3.28, "tensor": [[3.44, 0.02, -0.02], [0.11, 3.2, 0.26], [-0.12, 0.2, 3.2]]}, {"site": "Ga4", "mean": 3.3, "tensor": [[3.49, 0, -0.01], [0.1, 3.28, 0.22], [-0.11, 0.23, 3.12]]}, {"site": "Ga5", "mean": 2.91, "tensor": [[2.71, -0.14, 0.1], [-0.18, 2.96, -0.11], [0.16, -0.03, 3.08]]}, {"site": "Ga6", "mean": 2.9, "tensor": [[2.72, -0.1, 0.1], [-0.21, 2.92, -0.11], [0.16, -0.04, 3.05]]}, {"site": "Ga7", "mean": 3.29, "tensor": [[3.44, 0.02, -0.02], [0.11, 3.29, 0.29], [-0.14, 0.24, 3.14]]}, {"site": "O1", "mean": -2.16, "tensor": [[-2.07, 0.04, -0.02], [0.04, -2.19, 0.29], [-0.03, 0.27, -2.22]]}, {"site": "O2", "mean": -2.02, "tensor": [[-2.17, 0.37, -0.38], [0.37, -1.9, -0.11], [-0.38, -0.11, -1.98]]}, {"site": "O3", "mean": -1.98, "tensor": [[-2.02, -0.25, 0.41], [-0.24, -2.08, -0.24], [0.39, -0.26, -1.84]]}, {"site": "O4", "mean": -2.0, "tensor": [[-1.92, -0.19, 0.36], [-0.17, -2.15, -0.31], [0.35, -0.31, -1.92]]}, {"site": "O5", "mean": -2.01, "tensor": [[-2.1, 0.29, -0.42], [0.29, -1.82, -0.16], [-0.4, -0.14, -2.11]]}, {"site": "O6", "mean": -2.17, "tensor": [[-2.02, 0.07, -0.08], [0.05, -2.22, 0.24], [-0.06, 0.27, -2.29]]}, {"site": "O7", "mean": -2.03, "tensor": [[-2.11, 0.37, -0.36], [0.32, -1.92, -0.16], [-0.36, -0.14, -2.05]]}, {"site": "O8", "mean": -2.17, "tensor": [[-2.05, -0.03, -0.07], [-0.02, -2.15, 0.25], [-0.07, 0.26, -2.31]]}, {"site": "O9", "mean": -2.0, "tensor": [[-1.98, -0.23, 0.37], [-0.22, -2.14, -0.29], [0.36, -0.3, -1.87]]}, {"site": "O10", "mean": -1.99, "tensor": [[-2.0, -0.29, 0.38], [-0.28, -2.1, -0.27], [0.35, -0.26, -1.85]]}, {"site": "O11", "mean": -2.03, "tensor": [[-2.1, 0.33, -0.4], [0.31, -1.91, -0.14], [-0.35, -0.16, -2.1]]}, {"site": "O12", "mean": -2.19, "tensor": [[-2.08, 0.02, -0.06], [0, -2.2, 0.26], [-0.02, 0.25, -2.28]]}], "infrared_active_frequencies_cm-1": [114, 131, 137, 144, 146, 150, 153, 165, 174, 177, 192, 196, 207, 216, 226, 233, 245, 248, 261, 265, 274, 274, 287, 298, 304, 310, 323, 336, 343, 348, 377, 391, 408, 413, 427, 442, 453, 456, 512, 523, 536, 566, 586, 594, 604, 642, 646, 649, 660, 668, 687, 698, 703, 726, 731, 746, 750], "permittivity_that_each_adds": [0.05, 0.0, 0.04, 0.09, 0.02, 0.01, 0.01, 0.06, 0.01, 0.03, 0.07, 0.52, 0.01, 0.92, 0.02, 0.04, 0.06, 0.79, 0.03, 0.03, 0.01, 0.04, 0.06, 0.72, 0.09, 0.05, 0.06, 0.01, 0.25, 0.06, 0.06, 0.01, 0.16, 0.75, 0.04, 0.15, 0.59, 0.07, 0.01, 0.0, 0.02, 0.61, 0.01, 0.0, 0.01, 0.03, 0.15, 0.04, 0.01, 0.09, 0.0, 0.0, 0.0, 0.03, 0.0, 0.03, 0.0], "other_optical_frequencies_cm-1": [90, 110, 120, 125, 132, 135, 145, 151, 154, 159, 169, 171, 180, 191, 194, 205, 209, 235, 247, 260, 264, 278, 292, 298, 302, 319, 323, 324, 336, 345, 350, 358, 381, 398, 399, 404, 432, 446, 454, 464, 477, 503, 546, 568, 579, 598, 603, 608, 616, 634, 648, 649, 662, 668, 687, 716, 723, 734, 752, 760], "highest_polar_longitudinal_frequency_cm-1": 786}, "ground_state": {"method": "r²SCAN", "program": "dft", "energy_above_hull_meV_per_atom": 7, "magnetic_order": "none"}, "notes_on_the_results": {"notes": ["Of the 7.03 that the ions add to the mean permittivity, 0.92 comes from the vibration at 216 cm⁻¹ (kinetic energy 87% O and 12% Ga), 0.79 from that at 248 cm⁻¹ (50% Ga and 45% O) and 0.75 from that at 413 cm⁻¹ (89% O and 10% Ga). The lowest vibration that adds 0.1 or more is at 196 cm⁻¹ (65% O and 33% Ga), and adds 0.52. The polar vibrations' mean frequency, weighted by what each adds and taken over inverse squares, is 281 cm⁻¹. That leaves out those under 144 cm⁻¹, which together add only 0.09.", "The lowest optical vibration's kinetic energy is 52% In and 39% Ga, and the highest one's 93% O.", "The structure's symmetry forbids piezoelectricity."]}, "run_times": {"this_property": ["r²SCAN DFPT Γ-point phonons, permittivity and Born charges with their ground state (40 atoms, 48 k-points, 48-point k-mesh for the density and further k-points of its own for the field's response): 7.9 min on 16 vCPUs (AMD EPYC)."]}}